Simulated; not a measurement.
{"formula": "Ca3Au7Sn3", "space_group": "P6_3/m", "property": "relaxed structure and formation energy", "method": {"name": "r²SCAN", "program": "dft", "known_error": "On alloys and other crystals with few anions or none in our tests, it missed measured formation enthalpies by 0.05 eV per atom and volumes by 1.5% on average. Its competing phases and elements may have used any of our builds. Put on one zero, their energies agreed within 0.13 meV per atom in nine of ten, but about one magnetic run in fifty ended in another state."}, "notes": ["A learned potential took the relaxation's first steps, and DFT finished it. No distortion of lower symmetry was looked for, except any that an order of spins or orbitals brings, so the crystal may be unstable against one.", "The values with spin–orbit coupling rest on a further run, with no atom moved. All the others leave it out.", "The hull is built from a list of measured and predicted phases of these elements, in the same method. Most of those were relaxed by a learned potential and then loosely by DFT, which in a few left the potential's cell as it was.", "In our tests the cohesive energies of 22 transition metals missed by 0.4 eV per atom on average, and a compound carries its elements' errors in proportion.", "The states at the Fermi level are averaged over about 0.1 eV.", "A label such as Au1 counts that element's sites, in the structure's order.", "The formation energy is relative to fcc Ca, fcc Au and grey Sn.", "Our list of phases has no other structure of this formula, so none was compared.", "r²SCAN puts grey tin, the reference for Sn, about 0.1 eV per atom too far below white tin, the metal (against the real difference in Mehl et al., arXiv:2010.07168). So a metal's formation energy can be about 0.1 eV too high for each Sn atom, as our fit to measured intermetallics also finds, with a wide scatter. That changes its energy above the hull only where elemental Sn is a competing phase."], "structure": {"cell": {"a": 8.181, "c": 9.775}, "sites": [["Ca", "6h", 0.3273, 0.0246, 0.25], ["Au", "2c", "1/3", "2/3", 0.25], ["Au", "12i", 0.014, 0.6693, 0.0957], ["Sn", "2b", 0, 0, 0], ["Sn", "4f", "1/3", "2/3", 0.5325]], "relaxed_in": "r²SCAN", "before_relaxation": {"source": "a guess, made by putting other elements into another crystal's structure, and relaxing or resizing it with learned potentials", "space_group": "P6_3/m", "cell": {"a": 8.251, "c": 9.619}, "sites": [["Ca", "6h", 0.3238, 0.0199, 0.25], ["Au", "2c", "1/3", "2/3", 0.25], ["Au", "12i", 0.0116, 0.6682, 0.0929], ["Sn", "2b", 0, 0, 0], ["Sn", "4f", "1/3", "2/3", 0.5345]]}}, "values": {"formation_energy_eV_per_atom": -0.585, "energy_above_hull_meV_per_atom": 15, "cohesive_energy_eV_per_atom": 3.66, "band_gap_eV": 0.0, "states_at_fermi_level_per_eV_per_atom": 0.42, "unenhanced_sommerfeld_coefficient_mJ_per_K2_per_mol_of_atoms": 0.99, "density_g_per_cm3": 10.88, "volume_Å3_per_atom": 21.79, "magnetic_order": "none", "formation_energy_with_spin_orbit_eV_per_atom": -0.582, "band_gap_with_spin_orbit_eV": 0.0, "states_at_fermi_level_with_spin_orbit_per_eV_per_atom": 0.42, "dimensions_of_bonding": 3, "is_polar": false, "nearest_neighbours_Å": {"Au–Sn": 2.76, "Ca–Au": 2.95}, "neighbours": {"Ca": "9 Au at 2.95 to 3.38 Å and 4 Sn (2 at 3.41 and 2 at 3.56 Å) [2 more Sn at 4.04 Å]", "Au1": "2 Sn at 2.76 Å, 3 Ca at 2.95 Å and 6 Au at 3.03 Å", "Au2": "3 Sn (1 at 2.86, 1 at 2.91 and 1 at 2.92 Å), 4 Ca at 3.01 to 3.38 Å and 5 Au at 3.02 to 3.34 Å", "Sn1": "6 Au at 2.92 Å and 6 Ca at 3.56 Å", "Sn2": "7 Au (1 at 2.76, 3 at 2.86 and 3 at 2.91 Å) and 3 Ca at 3.41 Å [3 more Ca at 4.04 Å]"}, "lowest_mixture_of_other_formulas": [{"formula": "Ca4Au10Sn3", "space_group": "Cmce", "share_of_atoms": 0.747, "formation_energy_eV_per_atom": -0.61, "structure_is_by_analogy": true}, {"formula": "CaAuSn", "space_group": "Pnma", "share_of_atoms": 0.165, "formation_energy_eV_per_atom": -0.802, "structure_is_from": "the Materials Project"}, {"formula": "AuSn", "space_group": "P6_3/mmc", "share_of_atoms": 0.088, "formation_energy_eV_per_atom": -0.13, "structure_is_from": "the Materials Project"}], "energy_above_that_mixture_meV_per_atom": 15}, "notes_on_the_results": {"notes": ["The relaxed crystal is itself among the listed phases, one built by analogy with a form of Gd₃Au₇Sn₃.", "No lower state came from starting with parallel spins."]}, "run_times": {"relaxation_and_ground_state": ["The learned potential PET-MAD, first guess at the structure, which DFT may not use (26 atoms): 9 s on 4 vCPUs (AMD EPYC).", "r²SCAN single point (26 atoms, 3×3×3 k-mesh, spin-polarised): 59 s on 4 vCPUs (Intel Xeon).", "r²SCAN single point, 4 runs (26 atoms): from 15 s (100 k-points, light settings) to 57 s (100 k-points, spin-polarised, light settings) on 16 vCPUs (Intel Xeon), summing to 2.0 min.", "r²SCAN relaxation, 2 runs (26 atoms): 31 s (180 k-points, 4 steps) and 32 s (100 k-points, 6 steps) on 16 vCPUs (Intel Xeon).", "r²SCAN single point with band energies (26 atoms, 100 k-points, bands at 72 k-points): 69 s on 16 vCPUs (Intel Xeon).", "r²SCAN single point with density of states (26 atoms, 48 k-points, 384-point k-mesh for the density of states): 37 s on 16 vCPUs (Intel Xeon).", "r²SCAN+SOC single point with density of states (26 atoms, 48 k-points, 384-point k-mesh for the density of states): 1.7 min on 16 vCPUs (Intel Xeon).", "Together these used 1.8 vCPU-hours."]}}